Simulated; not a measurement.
{"material": "Pnma Co₂Si(001) on Fm-3m MgO(100)", "family": "metals on semiconductors and insulators", "design": {"substrate": "MgO", "film": "Co2Si", "fit": 1}, "method": "One abrupt interface between two stoichiometric slabs in vacuum, at 0 K, with the film strained to the substrate. Indices are on the axes of each space group's standard setting. Each crystal was relaxed beforehand in r²SCAN+rVV10 in VASP. The learned potential PET-MAD ranked its faces and endings, and with D3 chose the arrangement, and but for magnetic metals and some other magnets set the film's thinning and inner displacements and each slab's far face, which DFT holds as they are. r²SCAN+rVV10 in our DFT code (PAW, 480 eV, dipole correction) relaxed up to 6 Å on each side of the interface, and the same atoms of each slab alone, for up to three pairs of endings. The values are those of the pair with the highest work of separation less the cost of its two cuts, which is the potential's less what the bare slabs gain in DFT. Band edges are those of the unstrained bulk crystals in HSE06, plus any spin–orbit shift from r²SCAN in VASP, lined up by the atoms' potentials in each slab's middle, and followed to the interface along any field there.", "check_against_measurements": {"summary": "The barriers were compared with published measurements on 249 pairs, whatever face was measured and with a pair's two barriers related by its measured gap, and were 0.45 eV off for electrons and 0.53 for holes (root mean square), with the largest misses on wide gaps. Their differences between two substrates under one metal beat predicting none, though for electrons only narrowly without the gaps of over 5 eV, but those between two metals on one substrate didn't: they were 0.44 eV off against 0.38, though 70% of those measured at 0.2 eV or more had the right sign. The works were compared with those of 62 pairs, mostly from liquid drops on ceramics or glass and then raised by 28% (the median by which the solid metals' calculated surface energies exceed their liquids' measured surface tensions), and were 0.76 J/m² too high on average, most of all on nitrides, SiC and diamond, and their differences were worse than predicting none (1.04 against 0.54 J/m²). The dipole is unchecked. Where two metals' barriers were calculated to differ by 0.65 eV or more, the measured difference was typically a third of that, so a ranking of metals is the calculation's, and may not hold in real contacts. The 25 electron barriers that were calculated at 0.6 eV or less, with 1.5 eV or more for holes, were 0.5 eV too low on average. About a fifth of the library was added after this comparison: most of its magnets, ordered alloys and semimetals, every crystal of over 24 atoms, and those with Pr, Nd or a noble gas. Eleven electron barriers with those metals, seven of them Cr's, were then 0.77 eV off, or 0.43 without Cr on BN, which was 2.2 eV too low. Three more were stopped unfinished.", "properties": {"electron barrier": {"bar": "missed, with an error in a change of substrate of 0.63 eV, against a bar of 0.40 and 1.31 for predicting no change", "least_change_taken_as_resolved": "0.65 eV"}, "hole barrier": {"bar": "missed, with an error in a change of substrate of 0.80 eV, against a bar of 0.40 and 1.71 for predicting no change", "least_change_taken_as_resolved": "0.8 eV"}}, "failed": {"a barrier's change between two metals on one substrate": "an error of 0.44 eV, against a bar of 0.40 and 0.38 for predicting no change", "work of separation": "an error in a change of 1.04 J/m², against a bar of 0.45 and 0.54 for predicting no change"}}, "known_limit": "Against measurements of liquid metals on crystals with a gap, this method's works of separation did worse than predicting no change. They are those of ideal, clean faces, and can be many times the measured ones, above all on diamond, SiC and nitrides. Our DFT code often warns that a k-mesh, which is shifted off Γ, lacks the crystal's symmetry. For 107 bulk crystals with that warning, the HSE06 gaps were within 0.1 eV of VASP's. Its effect on the slabs is untested.", "warnings": ["Co₂Si is taken to have no magnetic order, and so has no spin here, whether or not r²SCAN would give it a moment.", "Nothing tests how far the two crystals would react in time, or whether this interface could be grown. Other faces, endings or oxygen contents can give very different values."], "substrate": {"formula": "MgO", "space_group": "Fm-3m", "lattice_lengths_A": [4.185, 4.185, 4.185], "face": "(100)", "cells_in_the_ending": 1, "outer_planes_before_relaxing": "MgO, MgO at 2.1 Å", "on_the_relaxed_bare_face": "each element's outermost atom lies at a depth of 0.0 Å for O and 0.0 Å for Mg", "hse06_gap_eV": 6.69, "r2scan_rvv10_gap_without_spin_orbit_coupling_eV": 5.78, "spin_orbit_coupling_included": false, "bare_ionisation_energy_eV": 6.3, "bare_electron_affinity_eV": -0.39}, "film": {"formula": "Co2Si", "space_group": "Pnma", "lattice_lengths_A": [4.798, 3.659, 6.982], "face": "(001)", "cells_in_the_ending": 1, "outer_planes_before_relaxing": "CoSi, Co at 1.1 Å, Co at 1.5 Å, CoSi at 2.4 Å", "on_the_relaxed_bare_face": "each element's outermost atom lies at a depth of 0.0 Å for Co and 0.2 Å for Si", "note": "The lattice lengths are the unstrained crystal's, and the bare levels the strained film's.", "bare_work_function_eV": 4.82}, "fit": "4 cells of Co₂Si(001) on 8 of MgO(100), with [1-10] along [011], in 70.0 Å² and 240 atoms; the film is strained by +1.8% and −2.1% in the plane and +0.1% along its normal", "values": {"electron_barrier_eV": 3.68, "hole_barrier_eV": 3.02, "work_of_separation_J_per_m2": 0.83, "shortest_distance_across_A": 2.13, "interface_dipole_eV": 1.54}, "standard_errors": {}, "definitions": {"electron_barrier_eV": "The substrate's conduction edge less the Fermi level.", "hole_barrier_eV": "The Fermi level less the substrate's valence edge.", "work_of_separation_J_per_m2": "The energy to part the interface into two relaxed slabs, with the film still strained.", "shortest_distance_across_A": "The shortest distance between an atom of the substrate and one of the film.", "interface_dipole_eV": "How far joining raises the film's levels against the substrate's, from where a common vacuum level puts them."}, "search": ["the learned potential PET-MAD, with D3's dispersion, relaxed 32 placings, and has a work of separation of 1.14 J/m² for this one", "MgO ends, before relaxing and in one cell of its face, in MgO, MgO at 2.1 Å", "Co₂Si ends, before relaxing and in one cell of its face, in CoSi, Co at 1.1 Å, Co at 1.5 Å, CoSi at 2.4 Å"], "other_endings": [], "bonding": "shortest distance across 2.13 Å (Co–O, the film's atom first); contacts within 1.17 times their covalent radii and 0.7 Å of both atoms' shortest: Co–O 2.9 per nm² at 2.13–2.18 Å, Si–Mg 5.7 per nm² at 2.78–2.90 Å, Co–Mg 7.1 per nm² at 2.79–2.89 Å", "structure": {"cell_A": [[-5.918, 0.0, 0.0], [-2.959, -11.836, 0.0], [0.0, 0.0, 46.08]], "symbols": "Mg O Mg O Mg O Mg O Mg O Mg O Mg O Mg O Mg O Mg O Mg O Mg O Mg O Mg O Mg O Mg O Mg O Mg O Mg O Mg O Mg O Mg O Mg O Mg O Mg O Mg O Mg O Mg O Mg O Mg O Mg O Mg O Mg O Mg O Mg O Mg O Mg O Mg O Mg O Mg O Mg O Mg O Mg O Mg O Mg O Mg O Mg O Mg O Mg O Mg O Mg O Mg O Mg O Mg O Mg O Mg O Mg O Mg O Mg O Mg O Mg O Mg O Mg O Mg O Mg O Mg O Mg O Mg O Mg O Mg O Mg O Mg O Co Si Co Co Si Co Co Si Co Co Si Co Co Si Co Co Si Co Co Si Co Co Si Co Co Si Co Co Si Co Co Si Co Co Si Co Co Si Co Co Si Co Co Si Co Co Si Co Co Si Co Co Si Co Co Si Co Co Si Co Co Si Co Co Si Co Co Si Co Co Si Co Co Si Co Co Si Co Co Si Co Co Si Co Co Si Co Co Si Co Co Si Co Co Si Co", "substrate_atoms": 144, "positions_from_the_learned_potential_A": [[-5.92, -8.88, 7.14], [-4.44, -7.4, 7.12], [-4.44, -7.4, 9.23], [-5.92, -8.88, 9.25], [-2.96, -5.92, 11.32], [-4.44, -7.4, 11.34], [-4.44, -7.4, 13.42], [-5.92, -5.92, 13.42], [-5.92, -8.88, 15.51], [-4.44, -7.4, 15.51], [-4.44, -7.4, 17.61], [-2.96, -8.88, 17.61], [-5.92, -8.88, 19.71], [-4.44, -7.4, 19.68], [-4.44, -7.4, 21.8], [-5.93, -8.88, 21.78], [-5.94, -8.87, 23.9], [-4.47, -7.41, 23.8], [-5.92, -5.92, 7.14], [-4.44, -4.44, 7.12], [-4.44, -4.44, 9.23], [-5.92, -5.92, 9.25], [-2.96, -2.96, 11.32], [-4.44, -4.44, 11.34], [-4.44, -4.44, 13.42], [-5.92, -2.96, 13.42], [-5.92, -5.92, 15.51], [-4.44, -4.44, 15.51], [-4.44, -4.44, 17.61], [-2.96, -5.92, 17.61], [-5.92, -5.92, 19.71], [-4.44, -4.44, 19.68], [-4.45, -4.44, 21.81], [-5.94, -5.93, 21.77], [-5.91, -5.93, 23.92], [-4.44, -4.42, 23.85], [-5.92, -2.96, 7.14], [-4.44, -1.48, 7.12], [-4.44, -1.48, 9.23], [-5.92, -2.96, 9.25], [-2.96, -0.0, 11.32], [-4.44, -1.48, 11.34], [-4.44, -1.48, 13.42], [-5.92, -0.0, 13.42], [-5.92, -2.96, 15.51], [-4.44, -1.48, 15.51], [-4.44, -1.48, 17.61], [-2.96, -2.96, 17.61], [-5.91, -2.96, 19.71], [-4.43, -1.48, 19.68], [-4.41, -1.48, 21.81], [-5.89, -2.95, 21.77], [-5.92, -2.94, 23.96], [-4.37, -1.5, 23.98], [-2.96, -8.88, 7.14], [-7.4, -7.4, 7.12], [-7.4, -7.4, 9.23], [-2.96, -8.88, 9.25], [-5.92, -5.92, 11.32], [-7.4, -7.4, 11.34], [-7.4, -7.4, 13.42], [-2.96, -5.92, 13.42], [-2.96, -8.88, 15.51], [-7.4, -7.4, 15.51], [-7.4, -7.4, 17.61], [-5.92, -8.88, 17.61], [-2.96, -8.88, 19.72], [-7.4, -7.4, 19.68], [-7.42, -7.4, 21.81], [-2.97, -8.88, 21.79], [-2.98, -8.89, 23.98], [-7.45, -7.39, 23.98], [-2.96, -5.92, 7.14], [-1.48, -4.44, 7.12], [-1.48, -4.44, 9.23], [-2.96, -5.92, 9.25], [-5.92, -2.96, 11.32], [-1.48, -4.44, 11.34], [-1.48, -4.44, 13.42], [-2.96, -2.96, 13.42], [-2.96, -5.92, 15.51], [-1.48, -4.44, 15.51], [-1.48, -4.44, 17.61], [-5.92, -5.92, 17.61], [-2.96, -5.92, 19.71], [-1.48, -4.43, 19.68], [-1.47, -4.44, 21.8], [-2.96, -5.92, 21.77], [-2.98, -5.89, 23.93], [-1.46, -4.45, 23.83], [-2.96, -2.96, 7.14], [-1.48, -1.48, 7.12], [-1.48, -1.48, 9.23], [-2.96, -2.96, 9.25], [-0.0, -0.0, 11.32], [-1.48, -1.48, 11.34], [-1.48, -1.48, 13.42], [-2.96, -0.0, 13.42], [-2.96, -2.96, 15.51], [-1.48, -1.48, 15.51], [-1.48, -1.48, 17.61], [-5.92, -2.96, 17.61], [-2.96, -2.96, 19.71], [-1.47, -1.48, 19.68], [-1.47, -1.48, 21.8], [-2.96, -2.96, 21.77], [-2.92, -2.98, 23.89], [-1.44, -1.46, 23.8], [-2.96, -0.0, 7.14], [-4.44, -10.36, 7.12], [-4.44, -10.36, 9.23], [-2.96, -0.0, 9.25], [-2.96, -8.88, 11.32], [-4.44, -10.36, 11.34], [-4.44, -10.36, 13.42], [-5.92, -8.88, 13.42], [-2.96, -0.0, 15.51], [-4.44, -10.36, 15.51], [-4.44, -10.36, 17.61], [-0.0, -0.0, 17.61], [-5.91, -11.84, 19.71], [-4.44, -10.36, 19.69], [-4.44, -10.36, 21.81], [-5.91, -11.83, 21.78], [-5.9, -11.83, 23.99], [-4.44, -10.36, 23.98], [-0.0, -0.0, 7.14], [-7.4, -10.36, 7.12], [-7.4, -10.36, 9.23], [-0.0, -0.0, 9.25], [-5.92, -8.88, 11.32], [-7.4, -10.36, 11.34], [-7.4, -10.36, 13.42], [-2.96, -8.88, 13.42], [0.0, 0.0, 15.51], [-7.4, -10.36, 15.51], [-7.4, -10.36, 17.61], [-2.96, -0.0, 17.61], [-5.91, -0.0, 19.71], [-7.4, -10.36, 19.68], [-7.4, -10.36, 21.81], [-8.86, -11.83, 21.78], [-5.9, -0.0, 23.89], [-7.4, -10.35, 23.81], [-1.03, -1.34, 38.96], [-5.79, -11.73, 38.82], [-1.21, -3.57, 38.05], [-3.08, -2.06, 37.7], [-1.12, -1.25, 36.78], [-5.98, -11.58, 36.52], [-1.69, -3.15, 35.68], [-3.62, -1.62, 35.4], [-1.67, -0.8, 34.58], [-6.47, -11.16, 34.15], [-1.79, -3.08, 33.38], [-3.55, -1.66, 33.1], [-1.17, -1.22, 32.19], [-5.89, -11.64, 31.91], [-1.21, -3.56, 31.14], [-3.07, -2.07, 30.7], [-1.11, -1.26, 29.89], [-5.99, -11.57, 29.6], [-1.71, -3.14, 28.78], [-3.63, -1.62, 28.45], [-1.68, -0.82, 27.57], [-6.46, -11.18, 27.2], [-1.91, -2.97, 26.55], [-3.76, -1.57, 26.16], [-3.25, -4.3, 38.96], [-5.05, -2.85, 38.82], [-3.43, -6.53, 38.05], [-5.3, -5.02, 37.7], [-3.34, -4.21, 36.78], [-5.24, -2.71, 36.52], [-3.91, -6.11, 35.68], [-5.84, -4.58, 35.4], [-3.89, -3.76, 34.58], [-5.73, -2.28, 34.15], [-4.01, -6.04, 33.38], [-5.77, -4.62, 33.1], [-3.39, -4.18, 32.19], [-5.15, -2.76, 31.91], [-3.43, -6.52, 31.15], [-5.28, -5.04, 30.72], [-3.32, -4.22, 29.9], [-5.25, -2.69, 29.61], [-3.91, -6.1, 28.79], [-5.83, -4.59, 28.52], [-3.88, -3.78, 27.6], [-5.76, -2.3, 27.21], [-4.07, -6.0, 26.56], [-5.86, -4.54, 26.32], [-5.47, -7.26, 38.96], [-7.27, -5.81, 38.82], [-5.65, -9.49, 38.05], [-7.52, -7.98, 37.7], [-5.55, -7.17, 36.78], [-1.54, -5.67, 36.52], [-6.13, -9.07, 35.68], [-2.14, -7.54, 35.4], [-6.11, -6.72, 34.58], [-2.03, -5.24, 34.15], [-6.23, -9.0, 33.38], [-2.07, -7.58, 33.1], [-5.61, -7.14, 32.19], [-1.45, -5.72, 31.91], [-5.65, -9.47, 31.14], [-7.5, -7.99, 30.7], [-5.53, -7.18, 29.9], [-1.55, -5.66, 29.61], [-6.13, -9.06, 28.8], [-2.13, -7.53, 28.43], [-6.06, -6.74, 27.6], [-2.01, -5.24, 27.22], [-6.27, -8.97, 26.6], [-2.04, -7.49, 26.14], [-7.69, -10.22, 38.96], [-3.57, -8.77, 38.82], [-4.91, -0.61, 38.05], [-3.82, -10.94, 37.7], [-7.77, -10.13, 36.78], [-3.76, -8.62, 36.52], [-5.39, -0.19, 35.68], [-4.36, -10.5, 35.4], [-8.32, -9.68, 34.58], [-4.25, -8.2, 34.15], [-5.49, -0.12, 33.38], [-4.29, -10.54, 33.1], [-7.83, -10.1, 32.19], [-3.67, -8.68, 31.91], [-4.91, -0.59, 31.14], [-3.81, -10.95, 30.69], [-7.76, -10.14, 29.89], [-3.76, -8.62, 29.6], [-5.41, -0.18, 28.79], [-4.36, -10.49, 28.41], [-8.3, -9.69, 27.57], [-4.19, -8.2, 27.19], [-5.6, -0.02, 26.59], [-4.38, -10.44, 26.09]], "relaxed_positions_A": [[-5.92, -8.88, 7.14], [-4.44, -7.4, 7.12], [-4.44, -7.4, 9.23], [-5.92, -8.88, 9.25], [-2.96, -5.92, 11.32], [-4.44, -7.4, 11.34], [-4.44, -7.4, 13.42], [-5.92, -5.92, 13.42], [-5.92, -8.88, 15.51], [-4.44, -7.4, 15.51], [-4.44, -7.4, 17.61], [-2.96, -8.88, 17.61], [-5.92, -8.88, 19.7], [-4.44, -7.4, 19.7], [-4.44, -7.4, 21.8], [-5.93, -8.88, 21.81], [-5.94, -8.87, 23.91], [-4.47, -7.41, 23.83], [-5.92, -5.92, 7.14], [-4.44, -4.44, 7.12], [-4.44, -4.44, 9.23], [-5.92, -5.92, 9.25], [-2.96, -2.96, 11.32], [-4.44, -4.44, 11.34], [-4.44, -4.44, 13.42], [-5.92, -2.96, 13.42], [-5.92, -5.92, 15.51], [-4.44, -4.44, 15.51], [-4.44, -4.44, 17.61], [-2.96, -5.92, 17.61], [-5.92, -5.92, 19.71], [-4.44, -4.44, 19.71], [-4.45, -4.44, 21.81], [-5.94, -5.93, 21.8], [-5.91, -5.94, 23.92], [-4.46, -4.43, 23.9], [-5.92, -2.96, 7.14], [-4.44, -1.48, 7.12], [-4.44, -1.48, 9.23], [-5.92, -2.96, 9.25], [-2.96, -0.0, 11.32], [-4.44, -1.48, 11.34], [-4.44, -1.48, 13.42], [-5.92, 0.0, 13.42], [-5.92, -2.96, 15.51], [-4.44, -1.48, 15.51], [-4.44, -1.48, 17.61], [-2.96, -2.96, 17.61], [-5.91, -2.96, 19.71], [-4.43, -1.48, 19.7], [-4.42, -1.49, 21.8], [-5.9, -2.95, 21.8], [-5.92, -2.94, 23.95], [-4.37, -1.5, 24.06], [-2.96, -8.88, 7.14], [-7.4, -7.4, 7.12], [-7.4, -7.4, 9.23], [-2.96, -8.88, 9.25], [-5.92, -5.92, 11.32], [-7.4, -7.4, 11.34], [-7.4, -7.4, 13.42], [-2.96, -5.92, 13.42], [-2.96, -8.88, 15.51], [-7.4, -7.4, 15.51], [-7.4, -7.4, 17.61], [-5.92, -8.88, 17.61], [-2.96, -8.88, 19.7], [-7.4, -7.4, 19.7], [-7.41, -7.4, 21.79], [-2.97, -8.88, 21.81], [-2.98, -8.9, 23.93], [-7.45, -7.39, 24.08], [-2.96, -5.92, 7.14], [-1.48, -4.44, 7.12], [-1.48, -4.44, 9.23], [-2.96, -5.92, 9.25], [-5.92, -2.96, 11.32], [-1.48, -4.44, 11.34], [-1.48, -4.44, 13.42], [-2.96, -2.96, 13.42], [-2.96, -5.92, 15.51], [-1.48, -4.44, 15.51], [-1.48, -4.44, 17.61], [-5.92, -5.92, 17.61], [-2.96, -5.92, 19.71], [-1.48, -4.44, 19.71], [-1.47, -4.44, 21.81], [-2.96, -5.92, 21.81], [-2.98, -5.9, 23.92], [-1.46, -4.46, 23.87], [-2.96, -2.96, 7.14], [-1.48, -1.48, 7.12], [-1.48, -1.48, 9.23], [-2.96, -2.96, 9.25], [-0.0, -0.0, 11.32], [-1.48, -1.48, 11.34], [-1.48, -1.48, 13.42], [-2.96, 0.0, 13.42], [-2.96, -2.96, 15.51], [-1.48, -1.48, 15.51], [-1.48, -1.48, 17.61], [-5.92, -2.96, 17.61], [-2.96, -2.96, 19.71], [-1.48, -1.48, 19.7], [-1.47, -1.48, 21.81], [-2.96, -2.96, 21.8], [-2.92, -2.98, 23.9], [-1.45, -1.47, 23.84], [-2.96, -0.0, 7.14], [-4.44, -10.36, 7.12], [-4.44, -10.36, 9.23], [-2.96, -0.0, 9.25], [-2.96, -8.88, 11.32], [-4.44, -10.36, 11.34], [-4.44, -10.36, 13.42], [-5.92, -8.88, 13.42], [-2.96, 0.0, 15.51], [-4.44, -10.36, 15.51], [-4.44, -10.36, 17.61], [0.0, 0.0, 17.61], [-5.92, -11.84, 19.7], [-4.44, -10.36, 19.71], [-4.44, -10.36, 21.8], [-5.91, -11.84, 21.81], [-5.91, -11.82, 23.94], [-4.43, -10.36, 24.03], [-0.0, -0.0, 7.14], [-7.4, -10.36, 7.12], [-7.4, -10.36, 9.23], [-0.0, -0.0, 9.25], [-5.92, -8.88, 11.32], [-7.4, -10.36, 11.34], [-7.4, -10.36, 13.42], [-2.96, -8.88, 13.42], [0.0, 0.0, 15.51], [-7.4, -10.36, 15.51], [-7.4, -10.36, 17.61], [-2.96, 0.0, 17.61], [-5.91, -0.0, 19.7], [-7.4, -10.36, 19.7], [-7.4, -10.36, 21.81], [-8.86, -11.84, 21.81], [-5.9, -0.01, 23.9], [-7.4, -10.36, 23.83], [-1.05, -1.32, 39.07], [-5.81, -11.7, 38.93], [-1.23, -3.54, 38.16], [-3.1, -2.04, 37.81], [-1.14, -1.23, 36.89], [-6.0, -11.56, 36.63], [-1.71, -3.12, 35.79], [-3.64, -1.59, 35.51], [-1.69, -0.78, 34.69], [-6.49, -11.13, 34.26], [-1.82, -3.05, 33.49], [-3.57, -1.63, 33.21], [-1.19, -1.19, 32.3], [-5.91, -11.61, 32.02], [-1.25, -3.52, 31.23], [-3.1, -2.03, 30.79], [-1.12, -1.24, 29.99], [-5.99, -11.55, 29.7], [-1.73, -3.1, 28.86], [-3.67, -1.59, 28.49], [-1.68, -0.83, 27.65], [-6.49, -11.17, 27.34], [-1.88, -2.98, 26.6], [-3.68, -1.52, 26.21], [-3.27, -4.28, 39.07], [-5.07, -2.83, 38.93], [-3.45, -6.5, 38.16], [-5.32, -4.99, 37.81], [-3.36, -4.19, 36.89], [-5.26, -2.68, 36.63], [-3.93, -6.08, 35.79], [-5.86, -4.55, 35.51], [-3.91, -3.73, 34.69], [-5.75, -2.25, 34.26], [-4.04, -6.01, 33.49], [-5.79, -4.59, 33.21], [-3.41, -4.15, 32.3], [-5.17, -2.73, 32.02], [-3.46, -6.48, 31.24], [-5.31, -4.99, 30.81], [-3.33, -4.2, 29.99], [-5.26, -2.67, 29.72], [-3.93, -6.07, 28.87], [-5.87, -4.55, 28.57], [-3.88, -3.78, 27.66], [-5.76, -2.26, 27.34], [-4.05, -6.02, 26.62], [-5.83, -4.53, 26.36], [-5.49, -7.23, 39.07], [-7.29, -5.78, 38.93], [-5.67, -9.46, 38.16], [-7.54, -7.95, 37.81], [-5.58, -7.14, 36.89], [-1.56, -5.64, 36.63], [-6.15, -9.04, 35.79], [-2.16, -7.51, 35.51], [-6.13, -6.69, 34.69], [-2.06, -5.21, 34.26], [-6.25, -8.97, 33.49], [-2.1, -7.55, 33.21], [-5.63, -7.11, 32.3], [-1.47, -5.69, 32.02], [-5.68, -9.44, 31.24], [-7.53, -7.94, 30.79], [-5.55, -7.15, 29.99], [-1.57, -5.64, 29.72], [-6.15, -9.02, 28.89], [-2.16, -7.48, 28.47], [-6.06, -6.73, 27.66], [-2.02, -5.2, 27.34], [-6.26, -8.99, 26.67], [-2.06, -7.54, 26.19], [-7.71, -10.19, 39.07], [-3.59, -8.74, 38.93], [-4.93, -0.58, 38.16], [-3.84, -10.91, 37.81], [-7.79, -10.1, 36.89], [-3.78, -8.6, 36.63], [-5.41, -0.16, 35.79], [-4.38, -10.47, 35.51], [-8.35, -9.65, 34.69], [-4.27, -8.17, 34.26], [-5.51, -0.09, 33.49], [-4.31, -10.51, 33.21], [-7.85, -10.07, 32.3], [-3.69, -8.65, 32.02], [-4.94, -0.56, 31.24], [-3.84, -10.9, 30.79], [-7.77, -10.11, 29.99], [-3.77, -8.6, 29.71], [-5.43, -0.14, 28.88], [-4.4, -10.45, 28.44], [-8.29, -9.68, 27.66], [-4.21, -8.17, 27.33], [-5.59, -0.03, 26.66], [-4.37, -10.47, 26.15]], "largest_force_eV_per_A": 0.032}, "notes_on_the_results": {"warnings": ["Co₂Si relaxed to a volume 6% under that of the measured structure from which it started."]}, "run_times": ["structure search with the learned potential PET-MAD and D3 (240 atoms): 215 s on 16 vCPUs (Intel Xeon).", "r²SCAN+rVV10 potentials and edges of a bulk crystal in our DFT code (2 atoms): 6 s on 16 vCPUs (Intel Xeon).", "HSE06 band edges of a bulk crystal in our DFT code (2 atoms): 4 s on 16 vCPUs (AMD EPYC).", "r²SCAN+rVV10 relaxation of a slab in our DFT code, 3 runs (96 to 240 atoms): 86 to 1,616 s each on 16 vCPUs (AMD EPYC, Intel Xeon).", "r²SCAN+rVV10 single point of a slab in our DFT code (240 atoms): 1,126 s on 60 vCPUs (Intel Xeon).", "r²SCAN+rVV10 single point of a slab in our DFT code, 2 runs (96 to 144 atoms): 165 to 213 s each on 16 vCPUs (AMD EPYC, Intel Xeon)."]}